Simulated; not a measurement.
{"formula": "Y3Zn2Al3", "space_group": "Cmcm", "property": "magnetic moments under pressure", "method": {"name": "r²SCAN, from cells of slightly less and more volume with the shape and atoms relaxed, at 0 K", "program": "dft", "known_error": "In our tests of r²SCAN on three strongly magnetic metals, the net moment's fall with pressure was within 12% of the measured one in two of them, but three times too small in YFe₂, and in 29 crystals whose d ln m/d ln V was 1 or more, another meta-GGA found no magnetic order in half, and typically differed by a factor of two in the rest."}, "caution": "The crystal's structure or ground state is in some doubt; see the notes after the results.", "values": {"log_moment_slope_with_log_volume": 0.21, "hydrostatic_bulk_modulus_GPa": 74.0}, "structure": {"cell": {"a": 4.406, "b": 10.666, "c": 14.67}, "sites": [["Y", "4c", 0, 0.133, 0.25], ["Y", "8f", 0, 0.4114, 0.112], ["Zn", "8f", 0, 0.2947, 0.5998], ["Al", "4c", 0, 0.8386, 0.25], ["Al", "8f", 0, 0.1159, 0.0378]], "relaxed_in": "r²SCAN", "starting_structure": "a calculated one from the Alexandria database"}, "ground_state": {"method": "r²SCAN", "program": "dft", "energy_above_hull_meV_per_atom": 7, "magnetic_order": "ferromagnetic"}, "notes_on_the_results": {"notes": ["With 2% less and more volume (steps of 0.02 in ln V), and the shape and atoms relaxed, in the same magnetic order, the pressure changes by +1.54 and −1.42 GPa, which is a bulk modulus of 74.0 GPa. Each 1% of volume changes a by 0.30%, b by 0.35% and c by 0.35%.", "The integral of the spin density's size, which is 0.13 μB per atom, changes by −0.44% when squeezed and by +0.40% when stretched, so d ln m/d ln V is 0.21. The net moment changes by +0.001 and −0.001 μB per formula unit.", "The remaining notes are on the crystal's structure and ground state.", "DFT often gives a metal weak moments that the real one lacks, so this one's may not be real."]}, "run_times": {"this_property": ["r²SCAN relaxation in a fixed cell, 6 runs (16 atoms, 288 k-points, spin-polarised): from 41 s (2 steps) to 71 s (4 steps) on 16 vCPUs (AMD EPYC), summing to 5.4 min."]}}